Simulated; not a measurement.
{"formula": "In2GaBr3", "space_group": "Immm", "property": "band gap", "method": {"name": "HSE06, without phonons or spin–orbit coupling, but for the values that name the coupling", "program": "dft", "known_error": "In our tests on 31 oxides and halides of Zn, Cd, Ga, In, Ge, Sn or Sb, HSE06's gap was nearly always narrower than the measured one, by 0.55 eV on average."}, "notes": ["Coordinates of k are in the reciprocal axes of the conventional cell."], "structure": {"cell": {"a": 4.458, "b": 6.435, "c": 13.919}, "sites": [["In", "4i", 0, 0, 0.3316], ["Ga", "2a", 0, 0, 0], ["Br", "2d", 0.5, 0, 0.5], ["Br", "4j", 0.5, 0, 0.1537]], "relaxed_in": "r²SCAN+rVV10", "starting_structure": "a calculated one from the Alexandria database"}, "values": {"band_gap_eV": 1.56, "gap_type": "indirect", "valence_top_at": "zone-boundary point k = (0, 0.5, 0.5)", "conduction_bottom_at": "zone-boundary point k = (0.5, 0.5, 0)", "least_direct_gap_eV": 1.61, "least_direct_gap_at": "zone-boundary point k = (0.5, 0.5, 0)", "band_gap_with_spin_orbit_eV": 1.54}, "ground_state": {"method": "r²SCAN+rVV10", "program": "dft", "energy_above_hull_meV_per_atom": 122, "band_gap_eV": 1.17, "magnetic_order": "none"}, "notes_on_the_results": {"notes": ["The gap with spin–orbit coupling is HSE06's, less the 0.02 eV that the coupling takes from the gap in r²SCAN on this structure."]}, "run_times": {"this_property": ["HSE06 single point with band energies (6 atoms, 72 k-points, bands at 1 k-point): 13 s on 16 vCPUs (Intel Xeon).", "r²SCAN single point, 2 runs (6 atoms): 5 s (48 k-points) and 10 s (192 k-points) on 4 vCPUs (Intel Xeon).", "r²SCAN single point with band energies, 2 runs (6 atoms, 48 k-points): 9 s (bands at 35 k-points) and 15 s (bands at 78 k-points) on 4 vCPUs (Intel Xeon).", "r²SCAN+SOC single point with band energies (6 atoms, 48 k-points, with a search for the band edges over many further k-points): 7 s on 16 vCPUs (Intel Xeon).", "Together these used 7.9 vCPU-minutes.", "Of these, the runs added for a study of the band edges with spin–orbit coupling (methods run: r²SCAN, r²SCAN+SOC) used 4.5 vCPU-minutes.", "A calculation may also rest on runs that weren't added for it."]}}